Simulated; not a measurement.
{"formula": "Sr2Pd2Sn3", "space_group": "C2/m", "property": "relaxed structure and formation energy", "method": {"name": "r²SCAN", "program": "dft", "known_error": "On alloys and other crystals with few anions or none in our tests, it missed measured formation enthalpies by 0.05 eV per atom and volumes by 1.5% on average. Its competing phases and elements may have used any of our builds. Put on one zero, their energies agreed within 0.13 meV per atom in nine of ten, but about one magnetic run in fifty ended in another state."}, "notes": ["A learned potential took the relaxation's first steps, and DFT finished it. No distortion of lower symmetry was looked for, except any that an order of spins or orbitals brings, so the crystal may be unstable against one.", "The values with spin–orbit coupling rest on a further run, with no atom moved. All the others leave it out.", "The hull is built from a list of measured and predicted phases of these elements, in the same method. Most of those were relaxed by a learned potential and then loosely by DFT, which in a few left the potential's cell as it was.", "In our tests the cohesive energies of 22 transition metals missed by 0.4 eV per atom on average, and a compound carries its elements' errors in proportion.", "The states at the Fermi level are averaged over about 0.1 eV.", "A label such as Sn1 counts that element's sites, in the structure's order.", "The formation energy is relative to fcc Sr (ferromagnetic in r²SCAN, unlike the real metal; the moments lower that metal by about 8 meV per Sr atom), fcc Pd (ferromagnetic in r²SCAN, unlike the real metal; the moments lower that metal by about 10 meV per Pd atom) and grey Sn.", "Our list of phases has no other structure of this formula, so none was compared.", "r²SCAN puts grey tin, the reference for Sn, about 0.1 eV per atom too far below white tin, the metal (against the real difference in Mehl et al., arXiv:2010.07168). So a metal's formation energy can be about 0.1 eV too high for each Sn atom, as our fit to measured intermetallics also finds, with a wide scatter. That changes its energy above the hull only where elemental Sn is a competing phase."], "structure": {"cell": {"a": 11.539, "b": 4.46, "c": 7.789, "beta": 117.77}, "sites": [["Sr", "4i", 0.3574, 0, 0.2192], ["Pd", "4i", 0.3691, 0, 0.7793], ["Sn", "2a", 0, 0, 0], ["Sn", "4i", 0.1336, 0, 0.4478]], "relaxed_in": "r²SCAN", "before_relaxation": {"source": "a calculated one from the Alexandria database", "space_group": "C2/m", "cell": {"a": 11.437, "b": 4.526, "c": 7.768, "beta": 116.54}, "sites": [["Sr", "4i", 0.3551, 0, 0.2166], ["Pd", "4i", 0.3679, 0, 0.7775], ["Sn", "2a", 0, 0, 0], ["Sn", "4i", 0.1307, 0, 0.4477]]}}, "values": {"formation_energy_eV_per_atom": -0.67, "energy_above_hull_meV_per_atom": 90, "cohesive_energy_eV_per_atom": 3.75, "band_gap_eV": 0.0, "states_at_fermi_level_per_eV_per_atom": 0.48, "unenhanced_sommerfeld_coefficient_mJ_per_K2_per_mol_of_atoms": 1.14, "density_g_per_cm3": 6.97, "volume_Å3_per_atom": 25.33, "magnetic_order": "none", "formation_energy_with_spin_orbit_eV_per_atom": -0.667, "band_gap_with_spin_orbit_eV": 0.0, "states_at_fermi_level_with_spin_orbit_per_eV_per_atom": 0.48, "dimensions_of_bonding": 3, "is_polar": false, "nearest_neighbours_Å": {"Pd–Sn": 2.74, "Sr–Pd": 3.15}, "neighbours": {"Sr": "4 Pd (1 at 3.15, 2 at 3.44 and 1 at 3.49 Å), 8 Sn at 3.38 to 3.76 Å and 3 Sr (2 at 3.86 and 1 at 4.07 Å)", "Pd": "5 Sn (1 at 2.74, 2 at 2.79 and 2 at 2.84 Å), 4 Sr (1 at 3.15, 2 at 3.44 and 1 at 3.49 Å) and 1 Pd at 3.36 Å", "Sn1": "4 Pd at 2.79 Å, 2 Sn at 3.09 Å and 6 Sr (4 at 3.64 and 2 at 3.66 Å) [icosahedron]", "Sn2": "3 Pd (1 at 2.74 and 2 at 2.84 Å), 4 Sn (1 at 3.09, 2 at 3.29 and 1 at 3.54 Å) and 5 Sr (2 at 3.38, 2 at 3.61 and 1 at 3.76 Å)"}, "lowest_mixture_of_other_formulas": [{"formula": "SrPd2Sn2", "space_group": "P2_1/m", "share_of_atoms": 0.714, "formation_energy_eV_per_atom": -0.747, "structure_is_from": "OQMD"}, {"formula": "SrSn", "space_group": "Cmcm", "share_of_atoms": 0.286, "formation_energy_eV_per_atom": -0.795, "structure_is_from": "the Materials Project"}], "energy_above_that_mixture_meV_per_atom": 90}, "notes_on_the_results": {"notes": ["No lower state came from starting with parallel or opposed spins."]}, "run_times": {"relaxation_and_ground_state": ["The learned potential PET-MAD, first guess at the structure, which DFT may not use (7 atoms): 13 s on 4 vCPUs (Intel Xeon).", "r²SCAN single point, 8 runs (7 atoms): from 7 s (60 k-points, spin-polarised) to 16 s (192 k-points, spin-polarised, light settings) on 4 vCPUs (AMD EPYC), summing to 74 s.", "r²SCAN single point, 5 runs: from 7 s (7 atoms, 525 k-points) to 14 s (14 atoms, 120 k-points, spin-polarised, light settings) on 16 vCPUs (AMD EPYC), summing to 54 s.", "r²SCAN relaxation (7 atoms, 240 k-points, 7 steps): 13 s on 16 vCPUs (AMD EPYC).", "r²SCAN single point with band energies (7 atoms, 240 k-points, bands at 378 k-points): 9 s on 16 vCPUs (AMD EPYC).", "r²SCAN single point with density of states (7 atoms, 108 k-points, 864-point k-mesh for the density of states): 11 s on 16 vCPUs (AMD EPYC).", "r²SCAN+SOC single point with density of states (7 atoms, 108 k-points, 864-point k-mesh for the density of states): 24 s on 16 vCPUs (AMD EPYC).", "Together these used 35 vCPU-minutes."]}}